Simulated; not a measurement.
{"formula": "Ti6InSb", "space_group": "Pm-3", "property": "Bader charges", "method": {"name": "r²SCAN, with Bader's analysis of the density", "program": "our DFT code", "known_error": "In our tests on over 100 crystals, our DFT code's and VASP's mean charges of an element differed by 0.01 e in the median, and by about 0.3 e at most, in perchlorates, where our DFT code's match a calculation with all the electrons."}, "notes": ["A Bader charge is not an oxidation state: in a salt it's usually smaller, and in an alloy it also counts how the atoms share the space.", "Our own script averages the atoms' charges, and gives any maximum of the density on a bond between two like atoms of a non-metal or metalloid to those atoms.", "Electrons between the atoms, as in an electride, count as an atom's unless the density has a maximum there.", "The values leave out spin–orbit coupling.", "The remaining notes are on the crystal's structure and ground state.", "r²SCAN can give a metal moments that are too large, or that the real one lacks, and can choose the wrong order."], "values": {"mean_charges_e": {"Ti": 0.58, "In": -1.64, "Sb": -1.83}, "mean_basin_volumes_Å3": {"Ti": 14.9, "In": 27.2, "Sb": 29.7}}, "structure": {"cell": {"a": 5.265}, "sites": [["Ti", "6f", 0.2491, 0, 0.5], ["In", "1a", 0, 0, 0], ["Sb", "1b", 0.5, 0.5, 0.5]], "relaxed_in": "r²SCAN", "starting_structure": "a calculated one from the Open Quantum Materials Database"}, "ground_state": {"method": "r²SCAN", "program": "our DFT code", "energy_above_hull_meV_per_atom": 1, "magnetic_order": "ferromagnetic"}, "run_times": {"this_property": ["Our DFT code, r²SCAN single point with Bader charges (8 atoms, 864 k-points, spin-polarised): 5.7 min on 4 vCPUs (AMD EPYC)."]}}